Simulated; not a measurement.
{"formula": "Pt12CuZn3", "space_group": "P4/mmm", "property": "optical response and colour of a metal", "method": {"name": "r²SCAN", "program": "dft", "known_error": "In our tests on 21 metals, its reflectance near 633 nm missed the measured one by 4 percentage points in the median, but by 19 to 28 in copper, TiN and AuAl₂, and in an earlier test by 38 in VN."}, "notes": ["The spectrum is that of independent particles, without local fields or spin–orbit coupling. The free electrons' damping isn't calculated, but taken as 0.1 eV. The transitions between bands are smeared by 0.1 eV, and their lifetimes, which would smooth peaks and dips, are left out.", "A reflectance is a flat surface's at normal incidence, and the colour is that of its mirror reflection in daylight. They and ε are means over polarisations. The film is free-standing and has that mean ε, and the sunlight is AM1.5G. The sphere is far smaller than the wavelength, and a value for a range is a mean over photon energy.", "The lowest plasmon is taken as the first energy at which ε₁ rises through zero with an ε₂ under 2, or under 5 if that zero is sharp."], "structure": {"cell": {"a": 3.892, "c": 15.524}, "sites": [["Pt", "1a", 0, 0, 0], ["Pt", "1b", 0, 0, 0.5], ["Pt", "2g", 0, 0, 0.2488], ["Pt", "4i", 0, 0.5, 0.1237], ["Pt", "4i", 0, 0.5, 0.3745], ["Cu", "1c", 0.5, 0.5, 0], ["Zn", "1d", 0.5, 0.5, 0.5], ["Zn", "2h", 0.5, 0.5, 0.2494]], "relaxed_in": "r²SCAN", "starting_structure": "a calculated one from the Alexandria database"}, "values": {"unscreened_plasma_energy_of_free_electrons_eV": 5.54, "least_unscreened_plasma_energy_over_polarisations_eV": 5.39, "polarisation_of_plasmon_and_onset": "none, as they are those of the mean ε", "lowest_plasmon_eV": null, "interband_onset_eV": null, "reflectance_percent": {"450 nm": 61, "550 nm": 67, "633 nm": 68, "650 nm": 69}, "permittivity_at_633_nm": {"ε1": -13, "ε2": 22}, "interband_ε2": {"0.5 eV": 94, "0.75 eV": 56, "1 eV": 51, "1.25 eV": 40, "1.5 eV": 30, "2 eV": 22, "3 eV": 12, "5 eV": 4.5}, "plasmonic_quality_−ε1/ε2_at_633_nm": 0.59, "colour_CIELAB": {"L*": 85, "a*": -1, "b*": 5, "C*": 5}, "sunlight_absorbed_by_an_opaque_piece_percent": 28, "daylight_through_a_10_nm_film_percent": 20, "width_of_hyperbolic_range_eV": 0.0, "absorption_of_a_small_sphere_in_water_um2_per_um3": {"400 to 700 nm": 15, "700 to 1350 nm": 3.1}, "mean_interband_ε2_from_800_to_2500_nm": 49}, "ground_state": {"method": "r²SCAN", "program": "dft", "energy_above_hull_meV_per_atom": 0, "magnetic_order": "none"}, "notes_on_the_results": {"notes": ["The free electrons' plasma energy is 5.54 eV (5.6 across c and 5.4 along c). The mean ε₁ first rises through zero at 5.37 eV, but with an ε₂ of 4.4 that is too damped to count as a plasmon. With such a loss a zero counts only if its width is under a fifth of its energy, and this one's width is 1.61 eV. The mean ε has no plasmon up to 24 eV.", "Up to 8 eV, the mean ε₂ of the transitions between bands has a local peak of 5.7 at 5.8 eV. It is already over 1 at 0.3 eV, the lowest energy that is looked at, so no onset is given.", "Between 0.5 and 5 eV, a small sphere of it in water absorbs with its most prominent peak at 4.90 eV, where its cross-section for each volume is 103 μm² per μm³ and ε is −2.1 + 4.7i. The sphere's plasmon needs ε₁ near −3.5 and a small ε₂.", "From 5.71 eV to 5.85 eV, ε₁ is negative for one polarisation and positive for another. But to count as hyperbolic it has to be larger in size than ε₂ in both, and no such range is 0.05 eV wide. Within that stretch it comes nearest at 5.80 eV, where ε is −0.12 + 5.6i across c and 0.12 + 5.9i along c."]}, "run_times": {"this_property": ["r²SCAN single point with independent-particle optics (16 atoms, 256 k-points, 128-point k-mesh for the optics, 272 bands, k·p interpolation between the k-points): 2.9 min on 4 vCPUs (AMD EPYC)."]}}